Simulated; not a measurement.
{"formula": "Y4RuIr", "space_group": "C2/c", "property": "electric field gradients and quadrupole couplings", "method": {"name": "r²SCAN", "program": "dft", "known_error": "These runs use's own PAW data, which differ from the ground state's."}, "notes": ["The gradients are for atoms at rest. Vzz is the tensor's principal value of largest size. A coupling is the size of eQVzz/h, for the isotope's tabulated quadrupole moment Q (Stone, IAEA, INDC(NDS)-0833, 2021). A site's number counts its element's sites in the structure's order.", "Spin–orbit coupling is left out, which can move the gradients at and beside Ir. In our tests it moved some heavy elements' by next to nothing, and Bi's in Bi₂Se₃ by over half."], "caution": "Some of these results are doubtful; see the notes after them.", "values": {"sites": {"Y1": {"Vzz_1e21_V_per_m2": 4.51, "asymmetry": 0.45}, "Y2": {"Vzz_1e21_V_per_m2": 5.92, "asymmetry": 0.93}, "Ru": {"Vzz_1e21_V_per_m2": -14.3, "asymmetry": 0.15, "isotope": "101Ru", "quadrupole_coupling_size_MHz": 159, "highest_NQR_line_MHz": 47.4}, "Ir": {"Vzz_1e21_V_per_m2": 16.6, "asymmetry": 0.66, "Vzz_axis": "at 32° to its shortest bond (to Y)", "isotope": "191Ir", "quadrupole_coupling_size_MHz": 327, "highest_NQR_line_MHz": 175}}}, "structure": {"cell": {"a": 8.97, "b": 12.962, "c": 6.344, "beta": 125.11}, "sites": [["Y", "8f", 0.1323, 0.1765, 0.0998], ["Y", "8f", 0.196, 0.4374, 0.2641], ["Ru", "4e", 0, 0.0008, 0.25], ["Ir", "4e", 0, 0.6351, 0.25]], "relaxed_in": "r²SCAN", "starting_structure": "a calculated one from the Alexandria database"}, "ground_state": {"method": "r²SCAN", "program": "dft", "energy_above_hull_meV_per_atom": 10, "magnetic_order": "none"}, "notes_on_the_results": {"notes": ["By Löwdin's projections in the DFT code, Ir's d orbitals hold 8.17 electrons, and dxy + dx²−y² − (dxz + dyz)/2 − dz² is +0.01, with z along the axis of Vzz. These counts move charge from anions to cations, so they compare only between sites with like neighbours, and to about 0.03 electron. A positive imbalance makes Vzz more positive, but uneven p orbitals, which aren't counted, often outweigh it.", "The gradient at Ir is less sure than the known error says.", "At Y1, Y2 and Ru, a coarser mesh of k-points may change the gradient by up to a quarter, or by 0.04 × 10²¹ V/m² where it is small.", "Where the asymmetry is near 1, Vzz's sign and axis say little."]}, "run_times": {"this_property": ["r²SCAN single point with electric field gradients (12 atoms, 640 k-points): 1.9 min on 4 vCPUs (Intel Xeon).", "r²SCAN single point with electric field gradients on a coarser k-mesh as a check (12 atoms, 320 k-points): 2.1 min on 4 vCPUs (Intel Xeon).", "r²SCAN single point (12 atoms, 320 k-points): 23 s on 16 vCPUs (AMD EPYC).", "Together these used 22 vCPU-minutes."]}}